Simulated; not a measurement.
{"formula": "NaThON", "space_group": "R-3m", "property": "refractive index and optical absorption", "method": {"name": "r²SCAN by independent particles, moved to HSE06's gap, without excitons, local fields, phonons or spin–orbit coupling", "program": "dft", "known_error": "In our tests on 54 crystals with direct gaps over 1.2 eV, it missed the refractive index measured below the gap by 3% on average, while Abbe numbers were about a quarter too high, and absorption near the edge was often only half the measured."}, "notes": ["The onsets share the error of HSE06's gap. In our tests on 150 semiconductors to which it gave 1 to 4 eV, HSE06 missed the measured gap by 0.3 eV on average, and was up to about 1 eV too narrow in ionic ones.", "Coordinates of k are in the reciprocal axes of the conventional cell.", "The remaining notes are on the crystal's structure and ground state.", "The gap in r²SCAN is typically 20 to 30% too narrow, by our tests."], "caution": "Some of these results are doubtful; see the notes after them.", "structure": {"cell": {"a": 3.926, "c": 27.671}, "sites": [["Na", "6c", 0, 0, 0.1958], ["Th", "6c", 0, 0, 0.3869], ["O", "6c", 0, 0, 0.1099], ["N", "6c", 0, 0, 0.3006]], "relaxed_in": "r²SCAN", "starting_structure": "a calculated one from the Alexandria database"}, "values": {"refractive_index_at_long_wavelengths": 2.23, "electronic_permittivity": 4.97, "refractive_index_at_589_nm": 2.31, "refractive_index_at_589_nm_by_polarisation": {"across c": 2.34, "along c": 2.26}, "birefringence_at_long_wavelengths": 0.07, "birefringence_at_589_nm": 0.079, "abbe_number": null, "onset_of_direct_absorption_at_1_per_μm_eV": 3.69, "onset_above_band_gap_eV": 1.34, "onset_of_direct_absorption_at_10_per_μm_eV": 4.62, "direct_absorption_at_589_nm_per_μm": 0, "efficiency_of_an_ideal_solar_cell_0.5_μm_thick_by_direct_absorption_percent": 0.7}, "ground_state": {"method": "r²SCAN", "program": "dft", "energy_above_hull_meV_per_atom": 81, "magnetic_order": "none"}, "notes_on_the_results": {"notes": ["Every transition is moved up by 0.69 eV, which makes the least direct gap 3.26 eV, as in HSE06. The band gap in HSE06 is 2.35 eV, and without phonons nothing is absorbed between the two.", "The transition across r²SCAN's least direct gap, at a point near k = (0.33, 0.33, 0), is weak: its Kane energy 2|p|²/m is 0.03 eV, as a mean over polarisations (0.00 across c and 0.10 along c). The first transition at that point whose mean Kane energy is 1 eV or more lies 2.01 eV higher.", "Direct absorption that is under 1 per μm, but can still matter in a thick piece, begins at the least direct gap of 3.26 eV.", "Some polarisation reaches 1 per μm at 3.64 eV, and at 3.77 eV all of them do, a spread of 0.13 eV. By axis, it is first reached at 3.77 eV across c and 3.64 eV along c.", "Up to 10 eV, the mean ε₂, smoothed by 0.1 eV, has 5 peaks, of which the lowest in energy and the most prominent are 5.9 at 5.1 eV, 7.7 at 5.8 eV, 7.6 at 6.7 eV and 5.0 at 9.3 eV.", "The mean index rises by 0.0663 from 656 to 486 nm, for an Abbe number of 19.8, which doesn't count, since with phonons the crystal would absorb some of that light across its indirect gap.", "Sunlight (AM1.5G) offers 8.3 mA/cm² above the band gap of 2.35 eV, of which a film 500 nm thick on a mirror, with no reflection at its front, absorbs 0.4 by direct transitions. With only the radiative loss of a perfect absorber with that gap, a film's efficiency would be 0.7%. With so indirect a gap a real film also absorbs with a phonon's help, as silicon does, and could be far more efficient.", "Spin–orbit coupling, which is left out, narrows the least direct gap by 0.06 eV, and may move the onsets by as much."]}, "run_times": {"this_property": ["HSE06 single point with band energies (8 atoms, 100 k-points, bands at 2 k-points): 15 s on 16 vCPUs (Intel Xeon).", "r²SCAN single point with independent-particle optics (8 atoms, 144 k-points, 83 bands, k·p interpolation between the k-points): 45 s on 4 vCPUs (Intel Xeon).", "r²SCAN single point with independent-particle optics (8 atoms, 144 k-points, 1 k-point for the optics, 38 empty bands): 13 s on 4 vCPUs (Intel Xeon).", "Together these used 7.9 vCPU-minutes."]}}